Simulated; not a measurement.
{"formula": "SrNi2Fe(PO4)3", "space_group": "Imma", "property": "surface energy and band edges", "of": {"face": "(1 1 0)", "termination": "half a plane of Fe, with O at 0.62 Å beneath it as cut"}, "method": {"name": "r²SCAN+U (U = 2.4 eV on Ni and 2.5 eV on Fe) on a slab, with HSE06 for the band edges that are marked so", "program": "dft", "known_error": "Magnets with a gap are untested, and on ten faces of other crystals ionisation energies were on average 0.8 eV too low in r²SCAN and 0.4 eV off in HSE06, and up to 1.7 and 1.1 too low. No slab in those tests had a U."}, "notes": ["The slab was started in the crystal's magnetic order, and no other was tried at the face.", "The band edges are the crystal's own, and leave out the face's states in the gap.", "The moments are sizes, for each element's outermost atoms, however deep those lie. Each is within a sphere whose radius is about 0.4 of its atom's shortest bond, so a change in that bond at the face changes the value by that alone.", "The cut leaves half of one plane on each side, and a face that ends in a whole plane can have very different values.", "The cut breaks 5.5 Fe–O (1.97 to 2.08 Å), 3.7 Ni–O (2.06 Å) and 3.7 Sr–O (2.67 Å) bonds per nm², for the two new faces together.", "With a U, the d or f electrons at a face may have several states, and no other was sought.", "The slab is bare and stoichiometric. A learned potential (PET-OMat) chose its cut and starting positions, from which r²SCAN+U relaxed it, with its middle held. A reconstruction may have been missed.", "The remaining notes are on the crystal's structure and ground state.", "In our tests on oxides, the gap in r²SCAN with a U missed measured ones by 0.5 eV on average, and was about as often too wide as too narrow.", "r²SCAN+U can choose the wrong magnetic order, or give one to a crystal that really has none."], "values": {"surface_energy_J_per_m2": 0.96, "ionisation_energy_eV": 6.83, "electron_affinity_eV": 4.4, "ionisation_energy_hse06_eV": 7.53, "electron_affinity_hse06_eV": 4.09, "gap_at_face_eV": 0.67, "filled_surface_states_above_valence_top_eV": 0.17, "empty_surface_states_below_conduction_bottom_eV": 1.59, "tensile_surface_stress_averaged_over_directions_N_per_m": 0.5, "outer_atoms_move_out_from_slab_middle_A": {"Fe": -0.48}, "moment_within_spheres_of_topmost_atoms_μB": {"Fe": 3.25, "Ni": 1.69}, "their_moment_within_spheres_in_the_crystal_μB": {"Fe": 4.03, "Ni": 1.72}}, "structure": {"cell": {"a": 10.401, "b": 13.163, "c": 6.519}, "sites": [["Sr", "4e", 0, 0.25, 0.4086], ["Ni", "8g", 0.25, 0.6335, 0.25], ["Fe", "4a", 0, 0, 0], ["P", "4e", 0, 0.25, 0.9135], ["P", "8g", 0.25, 0.0714, 0.25], ["O", "8h", 0, 0.1558, 0.0505], ["O", "8i", 0.118, 0.25, 0.7682], ["O", "16j", 0.1383, 0.0066, 0.7935], ["O", "16j", 0.2112, 0.1356, 0.4339]], "relaxed_in": "r²SCAN+U (U = 2.4 eV on Ni and 2.5 eV on Fe)", "starting_structure": "a calculated one from the Materials Project", "slab": {"atoms": 228, "thickness_A": 24.5, "surface_cell": {"a": 6.52, "b": 16.78, "gamma": 90.0}}}, "ground_state": {"method": "r²SCAN+U", "program": "dft", "energy_above_hull_meV_per_atom": 0, "magnetic_order": "antiferromagnetic"}, "run_times": {"this_property": ["The learned potential PET-OMat, first guess at the structure, which DFT may not use (76 atoms): 17 s on 4 vCPUs (AMD EPYC).", "The learned potential PET-OMat, screening and relaxations of candidate slabs, 6 runs: from 10 s (at most 96 atoms) to 11 min (at most 200 atoms, 1 face) on 16 vCPUs, summing to 31 min.", "r²SCAN+U relaxation in a fixed cell, 5 runs (spin-polarised, cell with vacuum): from 1.8 min (76 atoms, 6 k-points, 5 steps) to 30 min (152 atoms, 12 k-points, 5 steps) on 16 vCPUs (Intel Xeon), summing to 62 min.", "r²SCAN+U relaxation in a fixed cell, 2 runs (228 atoms, spin-polarised, cell with vacuum): 22 min (12 k-points, 6 steps) and 25 min (8 k-points, 5 steps) on 32 vCPUs (Intel Xeon).", "r²SCAN+U single point, 15 runs (spin-polarised): from 42 s (76 atoms, 4 k-points, cell with vacuum) to 28 min (228 atoms, 4 k-points, cell with vacuum) on 16 vCPUs, summing to 2.0 h.", "r²SCAN+U single point, 4 runs (228 atoms, spin-polarised, cell with vacuum): from 16 min (8 k-points) to 2.2 h (36 k-points) on 32 vCPUs (Intel Xeon), summing to 4.1 h.", "r²SCAN+U single point with band energies, 3 runs (spin-polarised): from 42 s (76 atoms, 8 k-points, bands at 1 k-point) to 47 min (228 atoms, 10 k-points, bands at 17 k-points, cell with vacuum) on 16 vCPUs (Intel Xeon), summing to 62 min.", "HSE06 single point with band energies (76 atoms, 4 k-points, bands at 3 k-points, spin-polarised): 76 s on 32 vCPUs (AMD EPYC).", "HSE06 single point (76 atoms, 4 k-points, spin-polarised, cell with vacuum): 4.0 min on 16 vCPUs (AMD EPYC).", "HSE06 single point, 2 runs (152 atoms, spin-polarised, cell with vacuum): 24 min (3 k-points) and 30 min (4 k-points) on 32 vCPUs (Intel Xeon).", "Together these used 260 vCPU-hours.", "These runs were for 5 cuts of its faces together."]}}